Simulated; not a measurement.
{"formula": "SrCdB2O5", "space_group": "C2/c", "property": "effective masses", "method": {"name": "r²SCAN without spin–orbit coupling or phonons, as the bare bands' conductivity masses, averaged over each edge's carriers at 300 K", "program": "The DFT code and BoltzTraP2 26.3.1", "known_error": "We have no test on bands as narrow as its holes', whose masses depend strongly on the functional, and whose real carriers often hop as small polarons, while in our tests the electrons' masses of 12 semiconductors were 8% off HSE06's."}, "notes": ["A carrier's mass is the harmonic mean over directions.", "The distance to the next band is the least at one k-point, among the states within 0.1 eV of the edge.", "Coordinates of k are in the reciprocal axes of the conventional cell.", "The remaining notes are on the crystal's structure and ground state.", "The gap in r²SCAN is typically 20 to 30% too narrow, by our tests."], "caution": "Some of these results are doubtful; see the notes after them.", "values": {"electron_mass_mₑ": 0.5, "electron_masses_by_direction_mₑ": {"along b": 0.45, "at 12° from a": 0.48, "at 12° from the normal to the ab plane": 0.58}, "electron_density_of_states_mass_mₑ": 0.49, "effective_density_of_conduction_states_at_300_K_per_cm3": 8.7e+18, "conduction_bottom_at": "Γ", "distance_to_the_next_conduction_band_eV": 0.88, "hole_mass_mₑ": 5.7, "hole_masses_by_direction_mₑ": {"along b": 3.1, "at 3° from c": 5.8, "at 3° from the normal to the bc plane": 32}, "hole_density_of_states_mass_mₑ": 9.0, "effective_density_of_valence_states_at_300_K_per_cm3": 6.8e+20, "valence_top_at": "near k = (0.77, 0, −0.08)", "distance_to_the_next_valence_band_eV": 0.0}, "structure": {"cell": {"a": 7.64, "b": 10.175, "c": 11.148, "beta": 99.21}, "sites": [["Sr", "4e", 0, 0.1311, 0.25], ["Sr", "4e", 0, 0.684, 0.25], ["Cd", "8f", 0.1635, 0.4017, 0.4429], ["B", "8f", 0.0928, 0.1361, 0.004], ["B", "8f", 0.228, 0.4035, 0.1688], ["O", "8f", 0.0612, 0.195, 0.4763], ["O", "8f", 0.1122, 0.1155, 0.8809], ["O", "8f", 0.1207, 0.4941, 0.6269], ["O", "8f", 0.2078, 0.3216, 0.2606], ["O", "8f", 0.2185, 0.0961, 0.0963]], "relaxed_in": "r²SCAN", "starting_structure": "a measured one from the Crystallography Open Database"}, "ground_state": {"method": "r²SCAN", "program": "dft", "energy_above_hull_meV_per_atom": 0, "magnetic_order": "none"}, "notes_on_the_results": {"notes": ["HSE06 puts the valence top at Γ, so the holes' masses may differ from these."]}, "run_times": {"this_property": ["r²SCAN single point with band energies, 5 runs (36 atoms, 24 k-points): from 19 s (bands at 44 k-points) to 68 s (bands at 320 k-points) on 16 vCPUs (AMD EPYC), summing to 4.4 min.", "r²SCAN single point with band energies (36 atoms, 24 k-points, bands at 1 k-point): 14 s on 4 vCPUs (AMD EPYC).", "BoltzTraP2, band interpolation and Boltzmann transport (36 atoms, 8 bands, 553 irreducible k-points): 5 s on 4 vCPUs (AMD EPYC).", "Together these used 72 vCPU-minutes."]}}